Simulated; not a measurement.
{"material": "monolayer SnS on Cu(111)", "family": "contacts to monolayer semiconductors", "design": {"channel": "SnS", "contact": "Cu", "face": null}, "system": "monolayer SnS on Cu(111)", "channel": "SnS", "contact": "Cu", "contact_structure": "fcc", "contact_face": "(111)", "method": "One unstrained sheet on a slab of the contact, relaxed in r²SCAN+rVV10 by our DFT code, with 0.1 eV of Gaussian smearing, from a structure that the learned potential PET-MAD had chosen and relaxed. The free sheet's HSE06 band edges, with spin–orbit shifts from r²SCAN in VASP, are placed by the electrostatic potential at the sheet's innermost atoms. The values are the cells' weighted mean.", "check_against_measurements": {"summary": "Against published spectra of 18 monolayers on clean conductors (such as those of Bruix et al.), hole barriers were 0.20 eV off (root mean square, and 0.64 at worst), and the change from one channel to another 0.13 eV off, while three monolayer transistors' electron barriers (Xing et al. and Liu et al.) were 0.16 to 0.63 eV under the calculated ones. The change from one contact to another is much less sure: in those spectra it was 0.23 eV off, no better than predicting no change (0.20), and in devices, mostly of thicker flakes that were calculated as one sheet, it was 0.34 eV off against 0.42, a gain that rests on one laboratory's series, with only 5 of 14 large calculated changes measured at half their size or more. One more measured contact gave no result, as its relaxation didn't settle. A later comparison, with one spectrum each of MoSSe, WSSe, PtTe₂, phosphorene, arsenene and PbI₂ (such as that of Sakano et al.), was worse: their hole barriers were 0.38 eV off (0.73 for phosphorene), and a change of channel 0.41 eV, against 0.73 for predicting none. Beyond those, only the dichalcogenides of Mo and W, PtSe₂, InSe and GaSe were compared. The other properties, the metallic compounds and most of the other contacts weren't.", "properties": {"electron barrier": {"bar": "missed, with an error of 0.23 eV in a change of contact in spectra, against 0.20 for predicting no change, though it met the bar in devices and, over all the spectra, for a change of channel", "least_change_taken_as_resolved": "0.45 eV"}, "hole barrier": {"bar": "missed, with an error of 0.23 eV in a change of contact in spectra, against 0.20 for predicting no change, though it met the bar in devices and, over all the spectra, for a change of channel", "least_change_taken_as_resolved": "0.45 eV"}}, "failed": {"a barrier's change between two contacts, against spectra": "an error in a change of 0.23 eV, against a bar of 0.40 and 0.20 for predicting no change, though it beat that against devices"}}, "limits": "This is an ideal, clean and static contact to an undoped sheet, unlike a metal that is evaporated straight onto one. The free sheet's edges are moved rigidly, which leaves out the contact's screening of the gap and the mixing of their states. Barriers read from transistors can be far lower. Only pure Fe, Co and Ni have spin, and no charge density wave is looked for, though a contact's free top layer can relax into one. The sheet can shift one thin slab's work function by up to about 0.3 eV.", "caution": "Some of these results are doubtful; see the notes after them.", "definitions": "The electron barrier is the sheet's conduction edge less the Fermi level, and the hole barrier the Fermi level less its valence edge. The spacing is between the two facing planes of atoms. The work of separation parts the two without letting either relax.", "free_sheet": {"structure": "puckered", "lattice_A": [3.959, 4.351], "ionisation_energy_eV": 5.134, "electron_affinity_eV": 2.996}, "values": {"electron_barrier_eV": 0.891, "hole_barrier_eV": 1.247, "work_function_of_slab_underside_eV": 4.986, "vacuum_level_change_on_adding_sheet_eV": -0.868, "rigid_work_of_separation_J_per_m2": 1.025, "spacing_between_outer_planes_A": 2.512}, "cells": [{"contact_thickness": "5 planes", "contact_strains": [-0.0024, -0.0172], "area_A2": 86.13, "weight": 0.5, "values": {"electron_barrier_eV": 0.893, "hole_barrier_eV": 1.245, "work_function_of_slab_underside_eV": 4.98, "vacuum_level_change_on_adding_sheet_eV": -0.863, "rigid_work_of_separation_J_per_m2": 1.023, "spacing_between_outer_planes_A": 2.514}, "largest_force_eV_per_A": 0.032, "structure_from_learned_potential": {"cell_A": [[0.0, 4.351, 0.0], [-19.797, 0.0, 0.0], [0.0, 0.0, 27.719]], "symbols": ["Sn", "Sn", "S", "S", "Sn", "Sn", "S", "S", "Sn", "Sn", "S", "S", "Sn", "Sn", "S", "S", "Sn", "Sn", "S", "S", "Cu", "Cu", "Cu", "Cu", "Cu", "Cu", "Cu", "Cu", "Cu", "Cu", "Cu", "Cu", "Cu", "Cu", "Cu", "Cu", "Cu", "Cu", "Cu", "Cu", "Cu", "Cu", "Cu", "Cu", "Cu", "Cu", "Cu", "Cu", "Cu", "Cu", "Cu", "Cu", "Cu", "Cu", "Cu", "Cu", "Cu", "Cu", "Cu", "Cu", "Cu", "Cu", "Cu", "Cu", "Cu", "Cu", "Cu", "Cu", "Cu", "Cu", "Cu", "Cu", "Cu", "Cu", "Cu", "Cu", "Cu", "Cu", "Cu", "Cu", "Cu", "Cu", "Cu", "Cu", "Cu", "Cu", "Cu", "Cu", "Cu", "Cu", "Cu", "Cu", "Cu", "Cu", "Cu", "Cu", "Cu", "Cu", "Cu", "Cu"], "positions_A": [[-35.27, 3.949, 17.708], [-33.278, 6.168, 20.67], [-35.262, 4.448, 20.298], [-33.278, 6.576, 18.088], [-31.279, 3.948, 17.68], [-29.33, 6.182, 20.708], [-31.295, 4.449, 20.269], [-29.312, 6.574, 18.125], [-27.343, 3.967, 17.744], [-25.354, 6.174, 20.696], [-27.343, 4.45, 20.336], [-25.378, 6.572, 18.115], [-23.396, 3.937, 17.656], [-21.416, 6.168, 20.675], [-23.385, 4.447, 20.249], [-21.398, 6.574, 18.091], [-19.412, 3.954, 17.73], [-17.444, 6.181, 20.719], [-19.421, 4.448, 20.319], [-17.445, 6.571, 18.139], [-1.242, 2.158, 15.304], [0.007, -0.009, 15.232], [-3.712, 2.159, 15.215], [-2.483, -0.013, 15.234], [-6.178, 2.159, 15.286], [-4.938, -0.015, 15.244], [-8.672, 2.159, 15.27], [-7.427, -0.01, 15.232], [-11.135, 2.159, 15.221], [-9.91, -0.017, 15.244], [-13.61, 2.156, 15.311], [-12.365, -0.013, 15.236], [-16.093, 2.161, 15.234], [-14.861, -0.01, 15.231], [-18.552, 2.161, 15.248], [-17.32, -0.016, 15.242], [0.0, 2.9, 13.194], [-18.559, 0.725, 13.194], [-2.475, 2.9, 13.194], [-1.237, 0.725, 13.194], [-4.949, 2.9, 13.194], [-3.712, 0.725, 13.194], [-7.424, 2.9, 13.194], [-6.186, 0.725, 13.194], [-9.898, 2.9, 13.194], [-8.661, 0.725, 13.194], [-12.373, 2.9, 13.194], [-11.136, 0.725, 13.194], [-14.848, 2.9, 13.194], [-13.61, 0.725, 13.194], [-17.322, 2.9, 13.194], [-16.085, 0.725, 13.194], [-18.559, 3.626, 11.129], [-17.322, 1.45, 11.129], [-1.237, 3.626, 11.129], [-19.797, 1.45, 11.129], [-3.712, 3.626, 11.129], [-2.475, 1.45, 11.129], [-6.186, 3.626, 11.129], [-4.949, 1.45, 11.129], [-8.661, 3.626, 11.129], [-7.424, 1.45, 11.129], [-11.136, 3.626, 11.129], [-9.898, 1.45, 11.129], [-13.61, 3.626, 11.129], [-12.373, 1.45, 11.129], [-16.085, 3.626, 11.129], [-14.848, 1.45, 11.129], [-17.322, 0.0, 9.061], [-16.085, 2.175, 9.061], [0.0, 0.0, 9.061], [-18.559, 2.175, 9.061], [-2.475, 0.0, 9.061], [-1.237, 2.175, 9.061], [-4.949, 0.0, 9.061], [-3.712, 2.175, 9.061], [-7.424, 0.0, 9.061], [-6.186, 2.175, 9.061], [-9.898, 0.0, 9.061], [-8.661, 2.175, 9.061], [-12.373, 0.0, 9.061], [-11.136, 2.175, 9.061], [-14.848, 0.0, 9.061], [-13.61, 2.175, 9.061], [-16.085, 0.725, 7.0], [-14.848, 2.9, 7.0], [-18.559, 0.725, 7.0], [-17.322, 2.9, 7.0], [-1.237, 0.725, 7.0], [0.0, 2.9, 7.0], [-3.712, 0.725, 7.0], [-2.475, 2.9, 7.0], [-6.186, 0.725, 7.0], [-4.949, 2.9, 7.0], [-8.661, 0.725, 7.0], [-7.424, 2.9, 7.0], [-11.136, 0.725, 7.0], [-9.898, 2.9, 7.0], [-13.61, 0.725, 7.0], [-12.373, 2.9, 7.0]]}, "structure_after_dft": {"cell_A": [[0.0, 4.351, 0.0], [-19.797, 0.0, 0.0], [0.0, 0.0, 27.719]], "symbols": ["Sn", "Sn", "S", "S", "Sn", "Sn", "S", "S", "Sn", "Sn", "S", "S", "Sn", "Sn", "S", "S", "Sn", "Sn", "S", "S", "Cu", "Cu", "Cu", "Cu", "Cu", "Cu", "Cu", "Cu", "Cu", "Cu", "Cu", "Cu", "Cu", "Cu", "Cu", "Cu", "Cu", "Cu", "Cu", "Cu", "Cu", "Cu", "Cu", "Cu", "Cu", "Cu", "Cu", "Cu", "Cu", "Cu", "Cu", "Cu", "Cu", "Cu", "Cu", "Cu", "Cu", "Cu", "Cu", "Cu", "Cu", "Cu", "Cu", "Cu", "Cu", "Cu", "Cu", "Cu", "Cu", "Cu", "Cu", "Cu", "Cu", "Cu", "Cu", "Cu", "Cu", "Cu", "Cu", "Cu", "Cu", "Cu", "Cu", "Cu", "Cu", "Cu", "Cu", "Cu", "Cu", "Cu", "Cu", "Cu", "Cu", "Cu", "Cu", "Cu", "Cu", "Cu", "Cu", "Cu"], "positions_A": [[-35.26, 3.948, 17.759], [-33.277, 6.146, 20.742], [-35.265, 4.429, 20.357], [-33.283, 6.56, 18.143], [-31.302, 3.934, 17.736], [-29.331, 6.152, 20.764], [-31.299, 4.426, 20.335], [-29.322, 6.569, 18.167], [-27.345, 3.958, 17.784], [-25.353, 6.15, 20.752], [-27.343, 4.432, 20.38], [-25.367, 6.566, 18.154], [-23.386, 3.927, 17.717], [-21.413, 6.149, 20.741], [-23.384, 4.425, 20.316], [-21.4, 6.565, 18.142], [-19.422, 3.957, 17.774], [-17.441, 6.157, 20.77], [-19.422, 4.432, 20.37], [-17.443, 6.574, 18.174], [-1.242, 2.163, 15.284], [0.006, -0.011, 15.236], [-3.712, 2.166, 15.205], [-2.484, -0.012, 15.238], [-6.177, 2.163, 15.271], [-4.937, -0.013, 15.235], [-8.669, 2.164, 15.252], [-7.424, -0.011, 15.234], [-11.131, 2.167, 15.211], [-9.905, -0.012, 15.227], [-13.607, 2.165, 15.292], [-12.362, -0.01, 15.238], [-16.09, 2.167, 15.222], [-14.854, -0.01, 15.238], [-18.55, 2.166, 15.236], [-17.318, -0.011, 15.22], [0.0, 2.9, 13.182], [-18.559, 0.725, 13.182], [-2.475, 2.9, 13.182], [-1.237, 0.725, 13.182], [-4.949, 2.9, 13.182], [-3.712, 0.725, 13.182], [-7.424, 2.9, 13.182], [-6.186, 0.725, 13.182], [-9.898, 2.9, 13.182], [-8.661, 0.725, 13.182], [-12.373, 2.9, 13.182], [-11.136, 0.725, 13.182], [-14.848, 2.9, 13.182], [-13.61, 0.725, 13.182], [-17.322, 2.9, 13.182], [-16.085, 0.725, 13.182], [-18.559, 3.626, 11.116], [-17.322, 1.45, 11.116], [-1.237, 3.626, 11.116], [-19.797, 1.45, 11.116], [-3.712, 3.626, 11.116], [-2.475, 1.45, 11.116], [-6.186, 3.626, 11.116], [-4.949, 1.45, 11.116], [-8.661, 3.626, 11.116], [-7.424, 1.45, 11.116], [-11.136, 3.626, 11.116], [-9.898, 1.45, 11.116], [-13.61, 3.626, 11.116], [-12.373, 1.45, 11.116], [-16.085, 3.626, 11.116], [-14.848, 1.45, 11.116], [-17.322, 0.0, 9.049], [-16.085, 2.175, 9.049], [0.0, 0.0, 9.049], [-18.559, 2.175, 9.049], [-2.475, 0.0, 9.049], [-1.237, 2.175, 9.049], [-4.949, 0.0, 9.049], [-3.712, 2.175, 9.049], [-7.424, 0.0, 9.049], [-6.186, 2.175, 9.049], [-9.898, 0.0, 9.049], [-8.661, 2.175, 9.049], [-12.373, 0.0, 9.049], [-11.136, 2.175, 9.049], [-14.848, 0.0, 9.049], [-13.61, 2.175, 9.049], [-16.085, 0.725, 6.99], [-14.848, 2.9, 6.99], [-18.559, 0.725, 6.99], [-17.322, 2.9, 6.99], [-1.237, 0.725, 6.99], [0.0, 2.9, 6.99], [-3.712, 0.725, 6.99], [-2.475, 2.9, 6.99], [-6.186, 0.725, 6.99], [-4.949, 2.9, 6.99], [-8.661, 0.725, 6.99], [-7.424, 2.9, 6.99], [-11.136, 0.725, 6.99], [-9.898, 2.9, 6.99], [-13.61, 0.725, 6.99], [-12.373, 2.9, 6.99]]}}, {"contact_thickness": "6 planes", "contact_strains": [-0.0024, -0.0172], "area_A2": 86.13, "weight": 0.5, "values": {"electron_barrier_eV": 0.89, "hole_barrier_eV": 1.248, "work_function_of_slab_underside_eV": 4.993, "vacuum_level_change_on_adding_sheet_eV": -0.874, "rigid_work_of_separation_J_per_m2": 1.027, "spacing_between_outer_planes_A": 2.509}, "largest_force_eV_per_A": 0.03, "structure_from_learned_potential": {"cell_A": [[0.0, 4.351, 0.0], [-19.797, 0.0, 0.0], [0.0, 0.0, 29.803]], "symbols": ["Sn", "Sn", "S", "S", "Sn", "Sn", "S", "S", "Sn", "Sn", "S", "S", "Sn", "Sn", "S", "S", "Sn", "Sn", "S", "S", "Cu", "Cu", "Cu", "Cu", "Cu", "Cu", "Cu", "Cu", "Cu", "Cu", "Cu", "Cu", "Cu", "Cu", "Cu", "Cu", "Cu", "Cu", "Cu", "Cu", "Cu", "Cu", "Cu", "Cu", "Cu", "Cu", "Cu", "Cu", "Cu", "Cu", "Cu", "Cu", "Cu", "Cu", "Cu", "Cu", "Cu", "Cu", "Cu", "Cu", "Cu", "Cu", "Cu", "Cu", "Cu", "Cu", "Cu", "Cu", "Cu", "Cu", "Cu", "Cu", "Cu", "Cu", "Cu", "Cu", "Cu", "Cu", "Cu", "Cu", "Cu", "Cu", "Cu", "Cu", "Cu", "Cu", "Cu", "Cu", "Cu", "Cu", "Cu", "Cu", "Cu", "Cu", "Cu", "Cu", "Cu", "Cu", "Cu", "Cu", "Cu", "Cu", "Cu", "Cu", "Cu", "Cu", "Cu", "Cu", "Cu", "Cu", "Cu", "Cu", "Cu", "Cu", "Cu", "Cu"], "positions_A": [[-24.182, 1.771, 19.786], [-22.193, 3.99, 22.757], [-24.176, 2.271, 22.375], [-22.19, 4.399, 20.174], [-20.193, 1.772, 19.769], [-18.243, 3.999, 22.799], [-20.21, 2.269, 22.36], [-18.227, 4.396, 20.217], [-16.259, 1.786, 19.825], [-14.269, 3.997, 22.777], [-16.254, 2.272, 22.416], [-14.287, 4.399, 20.195], [-12.304, 1.768, 19.74], [-10.33, 3.998, 22.764], [-12.297, 2.272, 22.332], [-10.31, 4.403, 20.18], [-8.325, 1.785, 19.816], [-6.356, 4.003, 22.803], [-8.336, 2.275, 22.406], [-6.36, 4.398, 20.222], [-1.229, 2.162, 17.318], [0.002, -0.017, 17.305], [-3.724, 2.166, 17.314], [-2.475, -0.019, 17.392], [-6.182, 2.159, 17.325], [-4.956, -0.014, 17.314], [-8.654, 2.166, 17.314], [-7.415, -0.014, 17.338], [-11.144, 2.162, 17.318], [-9.902, -0.017, 17.383], [-13.599, 2.16, 17.325], [-12.372, -0.016, 17.296], [-16.09, 2.166, 17.314], [-14.84, -0.016, 17.373], [-18.569, 2.158, 17.326], [-17.332, -0.016, 17.351], [0.0, 2.9, 15.275], [-18.559, 0.725, 15.275], [-2.475, 2.9, 15.275], [-1.237, 0.725, 15.275], [-4.949, 2.9, 15.275], [-3.712, 0.725, 15.275], [-7.424, 2.9, 15.275], [-6.186, 0.725, 15.275], [-9.898, 2.9, 15.275], [-8.661, 0.725, 15.275], [-12.373, 2.9, 15.275], [-11.136, 0.725, 15.275], [-14.848, 2.9, 15.275], [-13.61, 0.725, 15.275], [-17.322, 2.9, 15.275], [-16.085, 0.725, 15.275], [-18.559, 3.626, 13.208], [-17.322, 1.45, 13.208], [-1.237, 3.626, 13.208], [-19.797, 1.45, 13.208], [-3.712, 3.626, 13.208], [-2.475, 1.45, 13.208], [-6.186, 3.626, 13.208], [-4.949, 1.45, 13.208], [-8.661, 3.626, 13.208], [-7.424, 1.45, 13.208], [-11.136, 3.626, 13.208], [-9.898, 1.45, 13.208], [-13.61, 3.626, 13.208], [-12.373, 1.45, 13.208], [-16.085, 3.626, 13.208], [-14.848, 1.45, 13.208], [-17.322, 0.0, 11.132], [-16.085, 2.175, 11.132], [0.0, 0.0, 11.132], [-18.559, 2.175, 11.132], [-2.475, 0.0, 11.132], [-1.237, 2.175, 11.132], [-4.949, 0.0, 11.132], [-3.712, 2.175, 11.132], [-7.424, 0.0, 11.132], [-6.186, 2.175, 11.132], [-9.898, 0.0, 11.132], [-8.661, 2.175, 11.132], [-12.373, 0.0, 11.132], [-11.136, 2.175, 11.132], [-14.848, 0.0, 11.132], [-13.61, 2.175, 11.132], [-16.085, 0.725, 9.061], [-14.848, 2.9, 9.061], [-18.559, 0.725, 9.061], [-17.322, 2.9, 9.061], [-1.237, 0.725, 9.061], [0.0, 2.9, 9.061], [-3.712, 0.725, 9.061], [-2.475, 2.9, 9.061], [-6.186, 0.725, 9.061], [-4.949, 2.9, 9.061], [-8.661, 0.725, 9.061], [-7.424, 2.9, 9.061], [-11.136, 0.725, 9.061], [-9.898, 2.9, 9.061], [-13.61, 0.725, 9.061], [-12.373, 2.9, 9.061], [-14.848, 1.45, 7.0], [-13.61, 3.626, 7.0], [-17.322, 1.45, 7.0], [-16.085, 3.626, 7.0], [-19.797, 1.45, 7.0], [-18.559, 3.626, 7.0], [-2.475, 1.45, 7.0], [-1.237, 3.626, 7.0], [-4.949, 1.45, 7.0], [-3.712, 3.626, 7.0], [-7.424, 1.45, 7.0], [-6.186, 3.626, 7.0], [-9.898, 1.45, 7.0], [-8.661, 3.626, 7.0], [-12.373, 1.45, 7.0], [-11.136, 3.626, 7.0]]}, "structure_after_dft": {"cell_A": [[0.0, 4.351, 0.0], [-19.797, 0.0, 0.0], [0.0, 0.0, 29.803]], "symbols": ["Sn", "Sn", "S", "S", "Sn", "Sn", "S", "S", "Sn", "Sn", "S", "S", "Sn", "Sn", "S", "S", "Sn", "Sn", "S", "S", "Cu", "Cu", "Cu", "Cu", "Cu", "Cu", "Cu", "Cu", "Cu", "Cu", "Cu", "Cu", "Cu", "Cu", "Cu", "Cu", "Cu", "Cu", "Cu", "Cu", "Cu", "Cu", "Cu", "Cu", "Cu", "Cu", "Cu", "Cu", "Cu", "Cu", "Cu", "Cu", "Cu", "Cu", "Cu", "Cu", "Cu", "Cu", "Cu", "Cu", "Cu", "Cu", "Cu", "Cu", "Cu", "Cu", "Cu", "Cu", "Cu", "Cu", "Cu", "Cu", "Cu", "Cu", "Cu", "Cu", "Cu", "Cu", "Cu", "Cu", "Cu", "Cu", "Cu", "Cu", "Cu", "Cu", "Cu", "Cu", "Cu", "Cu", "Cu", "Cu", "Cu", "Cu", "Cu", "Cu", "Cu", "Cu", "Cu", "Cu", "Cu", "Cu", "Cu", "Cu", "Cu", "Cu", "Cu", "Cu", "Cu", "Cu", "Cu", "Cu", "Cu", "Cu", "Cu", "Cu"], "positions_A": [[-24.169, 1.754, 19.828], [-22.192, 3.966, 22.82], [-24.178, 2.25, 22.424], [-22.193, 4.377, 20.224], [-20.216, 1.75, 19.815], [-18.242, 3.976, 22.837], [-20.211, 2.248, 22.414], [-18.236, 4.389, 20.242], [-16.257, 1.768, 19.854], [-14.266, 3.972, 22.825], [-16.257, 2.254, 22.446], [-14.278, 4.384, 20.229], [-12.3, 1.743, 19.792], [-10.326, 3.971, 22.818], [-12.297, 2.248, 22.392], [-10.316, 4.385, 20.221], [-8.337, 1.768, 19.848], [-6.353, 3.978, 22.838], [-8.335, 2.254, 22.439], [-6.356, 4.391, 20.243], [-1.227, 2.167, 17.318], [0.005, -0.007, 17.294], [-3.719, 2.168, 17.318], [-2.473, -0.009, 17.365], [-6.183, 2.166, 17.3], [-4.955, -0.006, 17.301], [-8.657, 2.168, 17.314], [-7.416, -0.007, 17.317], [-11.146, 2.165, 17.317], [-9.904, -0.01, 17.357], [-13.598, 2.165, 17.315], [-12.373, -0.008, 17.286], [-16.086, 2.167, 17.313], [-14.84, -0.01, 17.349], [-18.565, 2.165, 17.304], [-17.33, -0.009, 17.327], [0.0, 2.9, 15.263], [-18.559, 0.725, 15.263], [-2.475, 2.9, 15.263], [-1.237, 0.725, 15.263], [-4.949, 2.9, 15.263], [-3.712, 0.725, 15.263], [-7.424, 2.9, 15.263], [-6.186, 0.725, 15.263], [-9.898, 2.9, 15.263], [-8.661, 0.725, 15.263], [-12.373, 2.9, 15.263], [-11.136, 0.725, 15.263], [-14.848, 2.9, 15.263], [-13.61, 0.725, 15.263], [-17.322, 2.9, 15.263], [-16.085, 0.725, 15.263], [-18.559, 3.626, 13.195], [-17.322, 1.45, 13.195], [-1.237, 3.626, 13.195], [-19.797, 1.45, 13.195], [-3.712, 3.626, 13.195], [-2.475, 1.45, 13.195], [-6.186, 3.626, 13.195], [-4.949, 1.45, 13.195], [-8.661, 3.626, 13.195], [-7.424, 1.45, 13.195], [-11.136, 3.626, 13.195], [-9.898, 1.45, 13.195], [-13.61, 3.626, 13.195], [-12.373, 1.45, 13.195], [-16.085, 3.626, 13.195], [-14.848, 1.45, 13.195], [-17.322, 0.0, 11.126], [-16.085, 2.175, 11.126], [0.0, 0.0, 11.126], [-18.559, 2.175, 11.126], [-2.475, 0.0, 11.126], [-1.237, 2.175, 11.126], [-4.949, 0.0, 11.126], [-3.712, 2.175, 11.126], [-7.424, 0.0, 11.126], [-6.186, 2.175, 11.126], [-9.898, 0.0, 11.126], [-8.661, 2.175, 11.126], [-12.373, 0.0, 11.126], [-11.136, 2.175, 11.126], [-14.848, 0.0, 11.126], [-13.61, 2.175, 11.126], [-16.085, 0.725, 9.058], [-14.848, 2.9, 9.058], [-18.559, 0.725, 9.058], [-17.322, 2.9, 9.058], [-1.237, 0.725, 9.058], [0.0, 2.9, 9.058], [-3.712, 0.725, 9.058], [-2.475, 2.9, 9.058], [-6.186, 0.725, 9.058], [-4.949, 2.9, 9.058], [-8.661, 0.725, 9.058], [-7.424, 2.9, 9.058], [-11.136, 0.725, 9.058], [-9.898, 2.9, 9.058], [-13.61, 0.725, 9.058], [-12.373, 2.9, 9.058], [-14.848, 1.45, 7.001], [-13.61, 3.626, 7.001], [-17.322, 1.45, 7.001], [-16.085, 3.626, 7.001], [-19.797, 1.45, 7.001], [-18.559, 3.626, 7.001], [-2.475, 1.45, 7.001], [-1.237, 3.626, 7.001], [-4.949, 1.45, 7.001], [-3.712, 3.626, 7.001], [-7.424, 1.45, 7.001], [-6.186, 3.626, 7.001], [-9.898, 1.45, 7.001], [-8.661, 3.626, 7.001], [-12.373, 1.45, 7.001], [-11.136, 3.626, 7.001]]}}], "notes_on_the_results": {"notes": ["the sheet is chemically bound, by over 1 J/m², so mixed states may lie in its gap, and the barriers only say where the free sheet's edges would lie"]}, "run_times": ["starting structure from the learned potential PET-MAD, 2 runs (100 to 116 atoms): 50 to 74 s each on 16 vCPUs (AMD EPYC, Intel Xeon).", "r²SCAN+rVV10 relaxation in our DFT code, 2 runs (100 to 116 atoms): 329 to 1,157 s each on 60 vCPUs (AMD EPYC).", "r²SCAN+rVV10 single point in our DFT code, 2 runs (100 to 116 atoms): 185 to 258 s each on 60 vCPUs (AMD EPYC).", "r²SCAN+rVV10 single points on the whole and its two parts in our DFT code, 2 runs (100 to 116 atoms): 220 to 397 s each on 60 vCPUs (AMD EPYC)."]}